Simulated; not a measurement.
{"formula": "MnN2Br2", "space_group": "C2/m", "property": "effective masses", "method": {"name": "r²SCAN+rVV10 without spin–orbit coupling or phonons, as the bare bands' conductivity masses, averaged over each edge's carriers at 300 K", "program": "The DFT code and BoltzTraP2 26.3.1"}, "notes": ["The layers lie in the ab plane.", "A carrier's mass is the harmonic mean over directions.", "The distance to the next band is the least at one k-point, among the states within 0.1 eV of the edge.", "The moments are held in their order, which a real crystal may have lost at 300 K. Another order, even of nearly the same energy, can halve or double a heavy mass.", "Values are capped at 50 mₑ. A heavier mass is only rough, and the interpolation's noise can make it far too light.", "The magnetic cell is 4 times as large as the crystal's primitive cell. That folds the bands, so the next band can be the same one, brought from another wavevector.", "The remaining notes are on the crystal's structure and ground state.", "Without a U, the gap in r²SCAN+rVV10 of a compound with moments on an open d shell can be several times too narrow.", "r²SCAN+rVV10 can choose the wrong magnetic order, or give one to a crystal that really has none."], "caution": "Some of these results are doubtful; see the notes after them.", "values": {"electron_mass_mₑ": 5.5, "electron_masses_by_direction_mₑ": {"along a": 2.0, "along b": 17, "normal to the ab plane": "over 50"}, "electron_mass_within_layers_mₑ": 3.7, "electron_density_of_states_mass_mₑ": 11, "effective_density_of_conduction_states_at_300_K_per_cm3": 8.7e+20, "distance_to_the_next_conduction_band_of_its_spin_eV": 0.0, "hole_mass_mₑ": 2.6, "hole_masses_by_direction_mₑ": {"along b": 0.88, "at 2° from a": 30, "at 2° from the normal to the ab plane": "over 50"}, "hole_mass_within_layers_mₑ": 1.7, "hole_density_of_states_mass_mₑ": 7.0, "effective_density_of_valence_states_at_300_K_per_cm3": 4.7e+20, "distance_to_the_next_valence_band_of_its_spin_eV": 0.0}, "structure": {"cell": {"a": 6.638, "b": 3.826, "c": 9.622, "beta": 97.59}, "sites": [["Mn", "2a", 0, 0, 0], ["N", "4i", 0.0554, 0, 0.4627], ["Br", "4i", 0.3631, 0, 0.1588]], "relaxed_in": "r²SCAN+rVV10", "starting_structure": "a calculated one from the Alexandria database"}, "ground_state": {"method": "r²SCAN+rVV10", "program": "dft", "energy_above_hull_meV_per_atom": 7, "magnetic_order": "antiferromagnetic"}, "notes_on_the_results": {"notes": ["Electrons: 2.05 mₑ along a, 17.2 along b and over 240 normal to the ab plane, with a harmonic mean of 5.45. Within the layers the mass runs from 2.05 mₑ along a to 17.2 along b, with a harmonic mean of 3.66. Their density-of-states mass, with all bands and valleys, is 10.6 mₑ. At the edge's own wavevector, the next band of its spin lies 0.02 eV higher. Among the states within 0.1 eV of the edge, that vertical distance falls to zero.", "Holes: 0.88 mₑ along b, 30.4 at 2° from a and 290 at 2° from the normal to the ab plane, with a harmonic mean of 2.57. Within the layers the mass runs from 0.88 mₑ along b to 30.5 along a, with a harmonic mean of 1.72. Their density-of-states mass, with all bands and valleys, is 7.03 mₑ. At the edge's own wavevector, the next band of its spin lies 0.07 eV lower. Among the states within 0.1 eV of the edge, that vertical distance falls to zero.", "The remaining notes are on the crystal's structure and ground state.", "In rougher runs, whose k-points may differ, another magnetic order lies only 0.7 meV per Mn above the one that is given, and has a gap in r²SCAN+rVV10 that is about 0.3 eV narrower.", "In its magnetic order, a distortion shifts atoms by up to 0.01 Å, which is averaged out in the structure that is given."], "on_the_method": {"known_error": "We have no test on magnets or on bands as narrow as its electrons', whose masses depend strongly on the functional, and whose real carriers often hop as small polarons."}}, "run_times": {"this_property": ["r²SCAN+rVV10 single point with band energies, 6 runs (20 atoms, 96 k-points, spin-polarised): from 18 s (bands at 1 k-point) to 1.9 min (bands at 320 k-points) on 16 vCPUs, summing to 5.8 min.", "BoltzTraP2, band interpolation and Boltzmann transport (20 atoms, 20 bands, 534 irreducible k-points): 7 s on 4 vCPUs (AMD EPYC).", "Together these used 93 vCPU-minutes."]}}